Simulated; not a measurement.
{"formula": "K6NbAs3O", "space_group": "P2_13", "property": "vacancy", "of": {"defect": "Nb vacancy", "ends_as": "As on Nb's site beside a vacancy of As", "charge": 0}, "method": {"name": "r²SCAN+rVV10 supercell, relaxed in a fixed cell", "program": "dft", "known_error": "In 25 pure metals the vacancy's energy was 0.3 eV from the measured one on average and up to 1.1 eV off, and five vacancies other than O's in compounds with a gap were 0.2 to 1.1 eV too low; no alloy or metallic compound was checked, and of magnetic compounds only two oxides, whose O vacancies were 0.3 and 0.9 eV too high."}, "notes": ["It is in a supercell of 88 atoms that repeats every 15.5 Å.", "In the compound the chemical potential of Nb is at most its element's, and wherever it is lower, the vacancy costs less by as much.", "Only the neutral defect was calculated, though in a crystal with a gap a charged one may cost less.", "The remaining notes are on the crystal's structure and ground state.", "The gap in r²SCAN+rVV10 is typically 20 to 30% too narrow, by our tests."], "structure": {"cell": {"a": 10.971}, "sites": [["K", "4a", 0.0646, 0.0646, 0.0646], ["K", "4a", 0.3867, 0.3867, 0.3867], ["K", "4a", 0.5977, 0.5977, 0.5977], ["K", "12b", 0.0332, 0.2859, 0.3817], ["Nb", "4a", 0.8221, 0.8221, 0.8221], ["As", "12b", 0.053, 0.2708, 0.8622], ["O", "4a", 0.9182, 0.9182, 0.9182]], "relaxed_in": "r²SCAN+rVV10", "starting_structure": "a measured one from the Crystallography Open Database"}, "values": {"formation_energy_with_its_atom_put_in_its_element_eV": 4.35, "the_same_with_no_atom_moved_eV": 9.17, "element_as": "bcc Nb (space group Im-3m)", "change_of_net_moment_muB": 1.0}, "ground_state": {"method": "r²SCAN+rVV10", "program": "dft", "energy_above_hull_meV_per_atom": 0, "magnetic_order": "none"}, "notes_on_the_results": {"notes": ["Relaxing moves the nearest atom, O, by 0.02 Å inwards. One As atom moves into the empty site and leaves its own, so the defect is an antisite beside a vacancy of As. The distances that shorten by 0.4 Å or more, to under 3.6 Å, are 1 As–O from 3.49 to 1.79 Å, 2 As–As from 4.17 to 2.50 Å, 1 As–K from 5.28 to 3.59 Å and 1 K–O from 3.99 to 3.56 Å.", "The crystal's gap in r²SCAN+rVV10 is 1.47 eV, and the vacancy leaves 1.0 electrons in it, about 0.8 eV above the valence band.", "A learned potential (PET-OMat) gave DFT its first guess. It also pushed the atoms around this vacancy to look for other minima, and the lowest that it reached in that way led DFT to the form that counts. Such a search can miss a still lower one. Also relaxed: the same site from the undistorted crystal, 3.05 eV higher (its largest move is As's 1.00 Å, its shortest new contact is K–O at 2.37 Å and its highest filled level lies about 1.1 eV above the valence band)."]}, "run_times": {"this_property": ["The learned potential PET-OMat, relaxations of a supercell with a vacancy (87 atoms, 1 defect position): 70 s on 16 vCPUs (Intel Xeon).", "r²SCAN+rVV10 relaxation in a fixed cell, 5 runs (4 k-points): from 95 s (88 atoms, 5 steps) to 4.0 min (87 atoms, spin-polarised, 7 steps) on 16 vCPUs (Intel Xeon), summing to 13 min.", "r²SCAN+rVV10 single point, 7 runs: from 27 s (44 atoms, 16 k-points) to 5.9 min (87 atoms, 4 k-points, spin-polarised) on 16 vCPUs, summing to 17 min.", "r²SCAN+rVV10 single point (44 atoms, 2×2×2 k-mesh): 58 s on 4 vCPUs (Intel Xeon).", "Together these used 8.4 vCPU-hours.", "Its runs, timed or not, include those on the perfect crystal, but not any shared ones behind its element's energy."]}}